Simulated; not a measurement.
{"formula": "ZnMnN", "space_group": "Cm", "property": "electric field gradients and quadrupole couplings", "method": {"name": "r²SCAN", "program": "dft", "known_error": "In our tests on 74 crystals, none a known magnet or with a U, 83 quadrupole couplings lay typically 10% from the measured ones, but small ones can be far off, and in four salts with nearly degenerate d orbitals Fe's Mössbauer splittings were mostly 1.6 to 3 times too large."}, "notes": ["The gradients are for atoms at rest. Vzz is the tensor's principal value of largest size. A coupling is the size of eQVzz/h, for the isotope's tabulated quadrupole moment Q (Stone, IAEA, INDC(NDS)-0833, 2021).", "The gradients are those of the magnetic state, whose order, uneven filling of the orbitals or slight distortion can give a site a gradient or an asymmetry that the structure's symmetry forbids. Where it makes a site's atoms differ, the largest is given. An NQR line leaves out the hyperfine field of that order, which would split it.", "The remaining notes are on the crystal's structure and ground state.", "r²SCAN can give a metal moments that are too large, or that the real one lacks, and can choose the wrong order."], "caution": "Some of these results are doubtful; see the notes after them.", "values": {"sites": {"Zn": {"Vzz_1e21_V_per_m2": -10.1, "asymmetry": 0.09, "isotope": "67Zn", "quadrupole_coupling_size_MHz": 29.9, "highest_NQR_line_MHz": 8.96}, "Mn": {"Vzz_1e21_V_per_m2": -3.11, "asymmetry": 0.35, "Vzz_axis": "towards a neighbouring N", "isotope": "55Mn", "quadrupole_coupling_size_MHz": 24.8, "highest_NQR_line_MHz": 7.26}, "N": {"Vzz_1e21_V_per_m2": -0.71, "asymmetry": 0.27, "isotope": "14N", "quadrupole_coupling_size_MHz": 0.349, "highest_NQR_line_MHz": 0.285}}}, "structure": {"cell": {"a": 4.97, "b": 2.889, "c": 5.18, "beta": 107.55}, "sites": [["Zn", "2a", 0, 0, 0], ["Mn", "2a", 0.4669, 0, 0.4251], ["N", "2a", 0.8639, 0, 0.6061]], "relaxed_in": "r²SCAN", "starting_structure": "a calculated one from the Alexandria database"}, "ground_state": {"method": "r²SCAN", "program": "dft", "energy_above_hull_meV_per_atom": 132, "magnetic_order": "antiferromagnetic"}, "notes_on_the_results": {"notes": ["By Löwdin's projections, Mn's d orbitals hold 5.58 electrons, and dxy + dx²−y² − (dxz + dyz)/2 − dz² is −0.15, with z along the axis of Vzz. These counts move charge from anions to cations, so they compare only between sites with like neighbours, and to about 0.03 electron. A positive imbalance makes Vzz more positive, but uneven p orbitals, which aren't counted, often outweigh it.", "At Zn and N, a coarser mesh of k-points may change the gradient by up to a quarter, or by 0.04 × 10²¹ V/m² where it is small.", "The remaining notes are on the crystal's structure and ground state.", "The crystal's relaxation began in space group P3m1 with 3 atoms in the primitive cell, and didn't keep that symmetry."]}, "run_times": {"this_property": ["r²SCAN single point with electric field gradients, 2 runs (6 atoms, spin-polarised): 60 s (3,024 k-points) and 1.8 min (5,488 k-points) on 16 vCPUs (Intel Xeon).", "r²SCAN single point (6 atoms, 1,250 k-points, spin-polarised): 27 s on 16 vCPUs (Intel Xeon).", "Together these used 51 vCPU-minutes."]}}